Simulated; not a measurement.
{"formula": "HfRuIr6", "space_group": "P4/mmm", "property": "Mössbauer parameters", "of": {"nucleus": "99Ru"}, "method": {"name": "r²SCAN", "program": "dft", "known_error": "In our tests its isomer shifts missed 11 measured ones by 0.06 mm/s on average, of a range of 1.9."}, "notes": ["The parameters are for atoms at rest. Velocities are for the γ ray of 89.4 keV. The coupling is eQVzz, for the excited level's tabulated quadrupole moment Q of +231 mb (Stone, IAEA, INDC(NDS)-0833, 2021).", "The isomer shift is against Ru metal, from the density at the nucleus by a straight line that is fitted to the measured shifts of 11 sites. Four of those are complex ions, which we calculated in salts of our own choice. We haven't compared this nucleus's calculated couplings with measured ones.", "Spin–orbit coupling is left out, which can move the gradients at and beside Hf and Ir. In our tests it moved some heavy elements' by next to nothing, and Bi's in Bi₂Se₃ by over half."], "structure": {"cell": {"a": 5.514, "c": 3.876}, "sites": [["Hf", "1a", 0, 0, 0], ["Ru", "1c", 0.5, 0.5, 0], ["Ir", "2f", 0, 0.5, 0], ["Ir", "4k", 0.2598, 0.2598, 0.5]], "relaxed_in": "r²SCAN", "starting_structure": "a calculated one from the Alexandria database"}, "values": {"sites": {"Ru": {"isomer_shift_mm_per_s": -0.19, "quadrupole_coupling_mm_per_s": 0.16, "Vzz_1e21_V_per_m2": 2.02, "asymmetry": 0, "Vzz_axis": "along c"}}}, "ground_state": {"method": "r²SCAN", "program": "dft", "energy_above_hull_meV_per_atom": 61, "magnetic_order": "none"}, "notes_on_the_results": {"notes": ["By Löwdin's projections, Ru's d orbitals hold 7.19 electrons, and dxy + dx²−y² − (dxz + dyz)/2 − dz² is +0.04, with z along the axis of Vzz. These counts move charge from anions to cations, so they compare only between sites with like neighbours, and to about 0.03 electron. A positive imbalance makes Vzz more positive, but uneven p orbitals, which aren't counted, often outweigh it."]}, "run_times": {"this_property": ["r²SCAN single point with electric field gradients (8 atoms, 3,328 k-points): 22 s on 16 vCPUs (AMD EPYC).", "r²SCAN single point with electric field gradients (8 atoms, 1,568 k-points): 36 s on 4 vCPUs (AMD EPYC).", "r²SCAN single point (8 atoms, 784 k-points): 27 s on 4 vCPUs (AMD EPYC).", "Together these used 10 vCPU-minutes."]}}